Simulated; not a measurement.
{"formula": "CePa8", "space_group": "I4/mmm", "property": "orbital make-up of the electronic states", "method": {"name": "r²SCAN, with Löwdin's projections of the states", "program": "our DFT code", "known_error": "In our tests on 61 crystals, our DFT code and VASP agreed within 0.05 eV on a centre and 1 point on a share nine times in ten, but another choice of orbitals often changes a share by 10 to 60% of itself, and typically moves a centre by 0.1 eV, or by 0.3 for an early metal's d and 0.7 for a metal's p."}, "notes": ["Our DFT code projects the states on free atoms' orbitals, made orthogonal by Löwdin's method, and our own script averages over energy, so counts and shares are approximate.", "A shell's centre is the mean energy of the middle 80% of its filled states, over all its element's atoms, and its marks are the means around their 10% and 90% points. Its count includes its share of the bonds, so a formally empty shell has one too.", "Energies are from the Fermi level, and states are counted down to −12 eV, or −17 for Ce 5d and Pa 6d. A shell may have gaps between its marks, so its centre is a mean and needn't be a level. Weight in a distant band can pull a mark far out, and the centre too.", "In reality the 5f states of Pa are much changed by spin–orbit coupling and by correlation, which are left out, so their figures are only a rough guide.", "Densities of states are of both spins, and are converged to about 5%, except beside narrow peaks and in dips. Those at the Fermi level are averaged over about 0.1 eV, so beside a steep edge they take in its tail.", "The rest of the states lies in shells that aren't named, such as most elements' outer s, or in no orbital, as between the atoms. Most metals' empty p shells aren't projected on, so their neighbours' counts and shares take in part of that weight.", "The d shells of Ce and Pa are wide enough to take in part of the neighbours' states, so their weight in the filled states and at the Fermi level can be too high.", "These states are calculated without spin–orbit coupling, which would split Ce 4f.", "The remaining notes are on the crystal's structure and ground state.", "Few compounds of Pa have been made, so a missing competing phase is likelier than usual.", "r²SCAN leaves the 4f electron of trivalent Ce at the Fermi level, which can make an insulator a metal. A partly filled 4f shell has several states in r²SCAN, and a calculation can end in one that is up to 0.1 eV per atom above the lowest.", "DFT can miss strong correlation in the 5f bands of protactinium, so the real states at the Fermi level may be quite different."], "structure": {"cell": {"a": 9.892, "c": 4.644}, "sites": [["Ce", "2a", 0, 0, 0], ["Pa", "8h", 0.3325, 0.3325, 0], ["Pa", "8i", 0.3338, 0, 0]], "relaxed_in": "r²SCAN", "starting_structure": "a calculated one from the Alexandria database"}, "values": {"filled_shells": {"Ce 5d": {"electrons_per_atom": 2.4, "centre_eV": -1.95, "lower_mark_eV": -3.2, "upper_mark_eV": -0.5}, "Ce 4f": {"electrons_per_atom": 1.1, "centre_eV": -0.81, "lower_mark_eV": -2.1, "upper_mark_eV": -0.1}, "Pa 6d": {"electrons_per_atom": 2.8, "centre_eV": -2.1, "lower_mark_eV": -3.3, "upper_mark_eV": -0.6}, "Pa 5f": {"electrons_per_atom": 1.6, "centre_eV": -1.05, "lower_mark_eV": -2.4, "upper_mark_eV": -0.1}}, "states_at_the_fermi_level_per_eV_per_atom": 1.68, "mean_states_per_eV_per_atom_in_ranges_from_the_fermi_level": {"−1.5 to 0 eV": 1.47, "−0.3 to 0 eV": 1.58, "0 to 0.3 eV": 1.74, "0 to 1.5 eV": 5.41}, "shares_at_the_fermi_level_percent": {"Pa 5f": 64, "Pa 6d": 19, "Ce 4f": 8, "Ce 5d": 2, "the rest": 7}, "states_at_the_fermi_level_per_eV_per_atom_of_its_element": {"Ce 5d": 0.33, "Ce 4f": 1.2, "Pa 6d": 0.36, "Pa 5f": 1.21}}, "ground_state": {"method": "r²SCAN", "program": "our DFT code", "energy_above_hull_meV_per_atom": 43, "magnetic_order": "none"}, "notes_on_the_results": {"notes": ["Within 1.5 eV of the Fermi level the density of states, per eV and atom and averaged over about 0.1 eV, is highest (9.12) at +0.80 eV. It stays above half of that from +0.58 to +1.43 eV. Within 1.5 eV of the Fermi level it is lowest (1.22) at −0.75 eV."]}, "run_times": {"this_property": ["Our DFT code, r²SCAN single point with density of states (9 atoms, 9×9×9 k-mesh, 16×16×16 k-mesh for the density of states): 37 s on 16 vCPUs (AMD EPYC)."]}}